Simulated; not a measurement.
{"material": "amorphous Sb₁₉Te₄₇S₃₄", "nominal_atomic_percent": {"S": 34.0, "Sb": 19.0, "Te": 47.0}, "how_its_cells_were_made": "A learned potential (a NEP) cooled 6 melts of about 100 atoms (starting temperature 1200 K) at 0.7 K/ps, under 0.3 GPa, and another, PET-MAD, annealed them. VASP, in r²SCAN+rVV10 without spin, then relaxed each glass's atoms and volume at 0 K. The melts were cooled under a load, which was chosen to bring six trial glasses near their measured densities. So fast a quench leaves more disorder than a real glass has, and the composition may really crystallise or unmix.", "cell": "Number 1 of 5. One cell's values scatter about the glass's.", "atoms_in_the_cell": {"S": 35, "Sb": 20, "Te": 48}, "structure": {"method": "A learned potential's quench, last relaxed in r²SCAN+rVV10 by our DFT code.", "cubic_cell_side_angstrom": 14.824, "positions_angstrom": {"S": [[7.5, 14.16, 3.26], [2.2, 14.51, 6.26], [14.68, 2.64, 2.19], [2.85, 4.63, 1.98], [11.38, 7.54, 8.44], [3.26, 2.96, 8.22], [13.17, 7.4, 5.35], [12.8, 13.03, 13.17], [3.95, 4.55, 13.53], [12.56, 1.55, 12.53], [7.19, 6.75, 13.58], [0.21, 9.85, 10.21], [1.44, 2.64, 12.07], [12.49, 10.83, 7.43], [0.34, 14.79, 14.62], [6.83, 7.72, 5.33], [2.61, 11.81, 4.19], [13.46, 11.11, 12.97], [7.97, 6.26, 2.93], [9.09, 0.64, 3.6], [8.26, 1.35, 7.17], [1.88, 10.15, 0.96], [7.81, 6.97, 9.7], [9.77, 6.1, 5.65], [12.89, 14.41, 2.86], [4.42, 12.83, 1.44], [8.75, 4.15, 11.81], [9.73, 8.25, 0.78], [9.78, 4.22, 8.39], [9.99, 9.39, 4.29], [6.44, 2.93, 9.88], [4.42, 7.72, 0.76], [11.96, 1.13, 9.26], [1.08, 10.75, 6.86], [14.63, 13.32, 9.22]], "Sb": [[8.39, 2.6, 5.04], [3.79, 10.66, 2.36], [6.71, 5.55, 11.39], [14.2, 12.62, 6.88], [2.03, 7.7, 1.33], [10.08, 5.99, 10.11], [9.05, 8.38, 6.37], [9.61, 6.45, 13.96], [4.94, 5.3, 0.86], [14.72, 5.96, 4.08], [14.37, 9.14, 7.95], [14.82, 0.59, 12.2], [5.63, 2.22, 7.66], [1.67, 11.71, 9.61], [10.35, 7.19, 3.05], [8.86, 2.41, 9.77], [1.87, 3.76, 14.58], [2.13, 0.84, 8.48], [13.2, 1.1, 0.89], [11.99, 5.77, 6.82]], "Te": [[9.47, 13.32, 7.8], [13.46, 8.23, 1.8], [2.06, 11.59, 12.53], [13.34, 5.84, 0.16], [12.05, 9.65, 14.41], [0.67, 12.98, 3.32], [10.51, 11.2, 9.33], [6.3, 4.85, 6.84], [2.07, 7.75, 4.24], [9.33, 1.99, 14.12], [0.46, 6.77, 13.19], [7.76, 11.65, 10.24], [8.62, 4.43, 1.49], [4.4, 13.37, 6.31], [2.87, 7.6, 8.19], [13.58, 10.81, 3.68], [13.85, 2.95, 9.35], [14.62, 1.98, 6.42], [6.62, 1.83, 13.35], [1.66, 1.36, 3.18], [13.56, 6.88, 11.01], [4.03, 9.69, 11.73], [11.39, 2.68, 4.82], [5.27, 1.71, 4.54], [5.67, 1.67, 1.16], [1.28, 4.48, 6.18], [4.94, 14.31, 8.81], [6.28, 11.94, 0.15], [2.96, 0.99, 0.44], [12.75, 3.96, 11.82], [7.43, 14.16, 11.81], [12.08, 0.57, 6.95], [4.62, 4.4, 4.7], [4.8, 13.01, 12.22], [5.28, 9.54, 5.59], [10.38, 13.19, 12.59], [7.45, 11.67, 6.66], [12.11, 12.28, 1.82], [0.16, 5.66, 8.73], [11.3, 4.01, 2.22], [8.7, 12.16, 4.02], [7.49, 10.46, 2.18], [10.14, 8.91, 12.09], [7.53, 9.77, 12.32], [9.76, 14.28, 0.24], [3.34, 0.81, 12.2], [4.73, 9.74, 8.33], [3.14, 7.22, 10.95]]}}, "density": {"method": "The volume that VASP's r²SCAN+rVV10 gave after the learned potential's quench.", "known_error": "It was about 4% under the measured density in 32 chalcogenide glasses and films.", "g_per_cm3": 4.94}, "thermal_conductivity": {"method": "Calculated by the harmonic theory of Allen and Feldman, in r²SCAN+rVV10 without spin, by our plane-wave PAW DFT code. That relaxed the cell's atoms again at its volume, to 0.003 eV/Å, and found its force constants by perturbation theory, at 300 eV and Γ. They were interpolated to 4×4×4 wavevectors. The long-ranged forces of the Born charges are left out in this cell, where the filled and empty levels at that k-point, which may be a defect's, lie within 0.5 eV, and the levels there are smeared by 0.05 eV. A mode's diffusivity sums its couplings to the others by the heat flux, and we gave that sum's delta function a Gaussian's standard deviation of 0.33 meV, which is four spacings of the lower half of the modes. The modes have Bose–Einstein statistics, and the structure is frozen at every temperature. Anharmonicity, the long free paths of sound waves, any electrons' heat and a film's interfaces are left out.", "known_error": "It usually reads low, and it failed its check on changes. For about 35 chalcogenide glasses and films at room temperature, it gave a median of about 0.75 of the measured value, and 0.6 to 1.15 for eight in ten. Most bulk selenides read about 0.7, as did Ge₂Sb₂Te₅, the best-measured film, while one laboratory's films and two Te-rich glasses mostly read high. It followed the changes among bulk Ge–Ga–Se glasses, but among like tellurides it did worse than assuming none. Other temperatures are unchecked, and many such glasses soften or crystallise below 600 K.", "cautions": ["Some of these results are doubtful; see the notes after them."], "at_300_k_w_per_m_k": 0.157, "along_x_y_and_z_at_300_k_w_per_m_k": [0.14, 0.178, 0.151], "by_temperature_w_per_m_k": {"100 K": 0.144, "150 K": 0.151, "200 K": 0.154, "250 K": 0.156, "300 K": 0.157, "400 K": 0.157, "500 K": 0.158, "600 K": 0.158}, "notes_on_the_results": {"cautions": ["In this cell, some interpolated modes away from Γ are imaginary, and are left out.", "In this cell, halving or doubling the Gaussian changes the value at 300 K by 20%.", "In this cell, halving or doubling the Gaussian changes the value at 100 K by 22%."]}}, "notes_on_the_results": {"remarks": ["One melt gave no relaxation. The relaxation stalled."]}, "run_times": ["r²SCAN+rVV10 relaxation, perturbation theory and Allen–Feldman sums in our DFT code (103 atoms): 1,006 s on 16 vCPUs (AMD EPYC)."]}